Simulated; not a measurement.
{"title": "Hydrogen abstraction by a radical, on hydroxylated bixbyite In₂O₃(111), with 3.4 bridging OH per nm²: first InMe₃ binds at O–H and loses Me as CH₄; and in this step the radical O takes a hydrogen from the grafted group's Me", "sort": "hydrogen abstraction by a radical", "process": "Steps of this sort occur in a plasma's half-cycle of atomic layer deposition. These molecules and this surface are one of many combinations that were calculated for comparison, and need not be a working process.", "equation": "O–InMe₂* + O → O–InMe(CH₂)* + OH", "notation": "A star marks what is bound to the surface. The atoms before a grafted atom count the surface's hydrogens that its ligands have taken, and it may be bonded to more. Me is methyl.", "surface": "hydroxylated bixbyite In₂O₃(111), with 3.4 bridging OH per nm², carrying the product of O–H* + InMe₃ → O–InMe₂* + CH₄. Its In atom is bonded to one O and one OH of the face's own", "molecules": ["InMe₃, trimethylindium (TMIn)", "O, oxygen atom"], "series": [{"series": "on several surfaces: first InMe₃ binds at X–H and loses Me as CH₄; and in this step the radical O takes a hydrogen from the grafted group's Me", "what_changes": "the surface", "here": "hydroxylated bixbyite In₂O₃(111), with 3.4 bridging OH per nm²"}], "method": {"slab": "The slab was cut from the bulk crystal, with 3 trilayers, of which the lowest is held. Water was split on it, at places that were sought with the learned potential PET-MAD and ranked in r²SCAN+rVV10. Its back has the same ending, which is held too. The cell has r²SCAN+rVV10's own lattice constants. For this record DFT relaxed all but the 49 held atoms of the slab's 146 (In₄₉C₂H₁₇O₇₈), in a periodic cell of 14.32 by 14.32 Å at 120° (1.78 nm²) that is 27.5 Å high.", "dft": "Plane-wave PAW DFT in our DFT code, with a cutoff of 540 eV (around which the plane waves fade out), the Γ point alone, Gaussian smearing of 0.01 eV and a dipole correction. Each gas is one molecule in a box, at the same cutoff. Structures were converged on r²SCAN+rVV10's own forces, to 0.03 eV/Å unless a doubt says otherwise, by our optimiser, in which a learned potential only chooses the next point. Each energy is then a single point with a search for lower electronic states, magnetic ones included. The values in HSE06-D3(BJ), rev-vdW-DF2, RPBE and ωB97M-V are such single points on r²SCAN+rVV10's structures, and not those methods' own minima or saddles. RPBE has no dispersion term, so can put a state that dispersion binds, as it does a large adsorbed molecule, far too high.", "search": "The radical was set down by rule at the 2 most open sites, and the path was sought in DFT from there. A wider search, with a learned potential, gave no path that DFT followed without other bonds changing. Another path, or another reaction altogether, may exist.", "zero_point_terms": "They are harmonic, from the vibrations of 6 atoms at and around the reacting bonds, with all the others held. Each is for r²SCAN+rVV10's own states, and needn't suit a method whose value is between others.", "warnings": "The optimiser's points go through the program's interface for dynamics, which can warn of a trajectory's energy whenever the search jumps to an unrelated structure. A real change of electronic state at a given structure shows against its single point, and is then listed as a doubt."}, "known_errors": ["This sort of step hasn't been checked against measurements. Where 17 of our saddles' energies from the gas were set against experiments, mostly for small molecules on silicon and metals, r²SCAN+rVV10 was off by 0.38 eV on average (70% of their mean size), and too low in 16. On the same structures the error was 0.30 eV (55%) in rev-vdW-DF2, 0.28 eV (51%) in RPBE.", "On our structures, mostly of non-metals, VASP's single points repeated 133 of r²SCAN+rVV10's barriers to 0.008 eV on average (1% of their mean size), and 159 reaction energies to 0.012 eV (1%). A finer k-mesh moved such values by under 0.01 eV on average (under 1%), and by 0.17 eV at most.", "Energies are electronic ones, extrapolated to no smearing, with no zero-point, thermal or entropy terms and no spin–orbit coupling. They hold for this slab and coverage, and the slab's size wasn't varied for this case."], "reacting_bonds": {"where_the_product's_search_began": "from a CH₃ bonded to one In", "bonds_to_form": ["O147–H140"], "bonds_to_break": ["C139–H140"]}, "outcome": "No path for this step was found, so the barrier is unknown. One search ended thus: “The search hadn't ended after 540 DFT calculations.” The product is the lowest that a separate search with the potential found, relaxed by DFT.", "values": [{"quantity": "barrier", "definition": "No path was found.", "eV": null}, {"quantity": "reaction energy", "definition": "The energy of the products apart less that of the reactants apart. It's negative where the step releases energy.", "eV": {"r²SCAN+rVV10": -0.24, "HSE06-D3(BJ)": -0.05, "rev-vdW-DF2": -0.19, "RPBE": -0.2, "ωB97M-V": 0.01}, "agreement": "The slab's 4 methods with dispersion lie on both sides of zero, and span 0.25 eV, or 104% of r²SCAN+rVV10's value. RPBE, without dispersion, has the same sign as r²SCAN+rVV10.", "zero_point_term_to_add_eV": {"r²SCAN+rVV10": -0.13}}], "states": {"about": "All of these are r²SCAN+rVV10's, unless a key names another method. An atom's number is its place in the cell, and a bonded neighbour is any atom within about 1.3 times the sum of the covalent radii, which at a saddle can be a mere contact. Stiff vibrations are the harmonic ones above 1300 cm⁻¹, of the atoms around the reacting bonds alone. Atoms' moments are Hirshfeld's. A slab's gap and edges are those of the whole thin slab at its k-points, surface states and underside included, so they aren't the material's own. Where a molecule has no bound empty level, its LUMO is a state of its box. The dipole is the whole cell's, and is positive where its positive end is on top.", "in_order": [{"state": "the surface before the step", "is": "a minimum", "lengths_Å": {"C139–H140": 1.09}, "stiff_vibrations_per_cm": [1461, 1471, 3008, 3089, 3116], "bonded_neighbours_Å": {"C139": "H141 1.09, H140 1.09, H142 1.09, In138 2.17", "H140": "C139 1.09"}, "bader_charges_e": {"C139": -0.38, "H140": -0.04}, "gap_eV": {"r²SCAN+rVV10": 1.73, "HSE06-D3(BJ)": 2.67}, "band_edges_from_the_vacuum_eV": {"r²SCAN+rVV10": {"highest_filled": -5.96, "lowest_empty": -4.22}, "HSE06-D3(BJ)": {"highest_filled": -6.6, "lowest_empty": -3.93}}, "dipole_e_Å": -0.22}, {"state": "the arriving gas", "is": "an atom of O", "bonded_neighbours_Å": {"O147": "none"}, "bader_charges_e": {"O147": 0.0}, "moments_muB": {"molecule": 2.0, "O147": 2.0}}, {"state": "the surface after the step", "is": "a minimum", "stiff_vibrations_per_cm": [1351, 3067, 3170], "bonded_neighbours_Å": {"C139": "H141 1.09, H142 1.09, In138 2.14"}, "bader_charges_e": {"C139": -0.49}, "moments_muB": {"cell": 1.0, "C139": 0.75}, "gap_eV": {"r²SCAN+rVV10": 1.64, "HSE06-D3(BJ)": 2.39}, "band_edges_from_the_vacuum_eV": {"r²SCAN+rVV10": {"highest_filled": -5.88, "lowest_empty": -4.24}, "HSE06-D3(BJ)": {"highest_filled": -6.34, "lowest_empty": -3.95}}, "dipole_e_Å": -0.24}, {"state": "the leaving gas", "is": "a molecule of HO", "lengths_Å": {"O147–H140": 0.97}, "stiff_vibrations_per_cm": [3715], "bonded_neighbours_Å": {"H140": "O147 0.97", "O147": "H140 0.97"}, "bader_charges_e": {"H140": 0.56, "O147": -0.56}, "moments_muB": {"molecule": 1.0, "O147": 0.96}, "homo_lumo_gap_eV": {"r²SCAN+rVV10": 2.34, "HSE06-D3(BJ)": 4.1}}]}, "structures": {"about": "Positions in Å of the reacting groups and the atoms that hold them, with the vacuum along +z. The slab is periodic in its plane, so two bonded atoms may be printed a cell apart. The minima and saddles are r²SCAN+rVV10's.", "the surface before the step": "In138 -9.45 11.36 17.34; C139 -8.70 13.22 18.15; H140 -7.61 13.23 18.14; H141 -9.02 13.39 19.18; H142 -9.09 14.04 17.53", "the surface after the step": "In138 -9.38 11.43 17.33; C139 -8.65 13.32 18.04; H141 -7.86 13.46 18.78; H142 -9.15 14.24 17.75"}, "run_times": ["search for the lowest product with the learned potential PET-MAD and D3(BJ), 2 runs (147 to 151 atoms): 636 to 734 s each on 16 vCPUs (AMD EPYC).", "first guesses at the step's saddles with the learned potential PET-MAD and D3(BJ) (151 atoms): 500 s on 16 vCPUs (AMD EPYC).", "relaxations with a learned potential, and not DFT (146 atoms): 37 s on one shared H100.", "checks of the proposed structures with the learned potential PET-MAD and D3(BJ) (151 atoms): 56 s on 8 vCPUs (AMD EPYC).", "r²SCAN+rVV10 relaxation in our DFT code, with the learned potential PET-MAD choosing the steps, 15 runs (138 to 146 atoms): 46 to 391 s each on 16 vCPUs (AMD EPYC, Intel Xeon).", "r²SCAN+rVV10 single point in our DFT code, with a search for lower electronic states, 15 runs (138 to 146 atoms): 71 to 460 s each on 16 vCPUs (AMD EPYC, Intel Xeon, Intel Xeon 6975P-C).", "r²SCAN+rVV10 relaxation of a molecule in our DFT code, with the learned potential PET-MAD choosing the steps, 3 runs (1 to 13 atoms): 21 to 79 s each on 8 vCPUs (AMD EPYC, Intel Xeon).", "r²SCAN+rVV10 single point of a molecule in our DFT code, with a search for lower electronic states, 3 runs (1 to 13 atoms): 23 to 57 s each on 8 vCPUs (AMD EPYC, Intel Xeon).", "r²SCAN+rVV10 search for saddles and their ends in our DFT code, with the learned potential PET-MAD choosing the steps (147 atoms): 44,821 s on 16 vCPUs (AMD EPYC).", "rev-vdW-DF2 single point of a molecule in our DFT code, with a search for lower electronic states, 2 runs (1 to 2 atoms): 21 to 38 s each on 8 vCPUs (AMD EPYC).", "RPBE single point of a molecule in our DFT code, with a search for lower electronic states, 2 runs (1 to 2 atoms): 10 to 21 s each on 8 vCPUs (AMD EPYC).", "HSE06-D3(BJ) single point of a molecule in our DFT code, with a search for lower electronic states, 2 runs (1 to 2 atoms): 10 to 25 s each on 8 vCPUs (AMD EPYC).", "ωB97M-V single point of a molecule in our DFT code, with a search for lower electronic states, 2 runs (1 to 2 atoms): 20 to 58 s each on 8 vCPUs (AMD EPYC).", "rev-vdW-DF2 single point in our DFT code, with a search for lower electronic states, 4 runs (145 to 146 atoms): 97 to 384 s each on 16 vCPUs (AMD EPYC, Intel Xeon).", "RPBE single point in our DFT code, with a search for lower electronic states, 4 runs (145 to 146 atoms): 64 to 118 s each on 16 vCPUs (AMD EPYC, Intel Xeon).", "HSE06-D3(BJ) single point in our DFT code, with a search for lower electronic states (146 atoms): 19 s on one H200.", "ωB97M-V single point in our DFT code, with a search for lower electronic states (146 atoms): 35 s on one H200.", "HSE06-D3(BJ) single point in our DFT code, with a search for lower electronic states, 3 runs (145 to 146 atoms): 21 to 22 s each on one H100.", "ωB97M-V single point in our DFT code, with a search for lower electronic states, 3 runs (145 to 146 atoms): 37 to 41 s each on one H100.", "r²SCAN+rVV10 force constants by finite differences in our DFT code, 4 runs (145 to 146 atoms): 390 to 958 s each on 16 vCPUs (AMD EPYC, Intel Xeon).", "r²SCAN+rVV10 force constants by finite differences in our DFT code, 2 runs (1 to 2 atoms): 32 to 112 s each on 8 vCPUs (AMD EPYC).", "search for the step's paths with the learned potential PET-MAD and D3(BJ) (147 atoms): 9,567 s on 16 vCPUs (AMD EPYC)."]}